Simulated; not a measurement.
{"material": "amorphous Hf₅₁Y₂₈Al₂₁ oxynitride with 47% N", "family": "amorphous high-κ oxides", "design": {"base": "Hf", "second": "Y", "second_percent": 28, "third": "Al", "third_percent": 21, "fourth": null, "fourth_percent": 0, "nitrogen": 47}, "nominal_atomic_percent": {"Al": 8.67, "Hf": 21.07, "N": 27.59, "O": 31.11, "Y": 11.57}, "method": "One cell of this glass, which learned potentials quenched from the melt and DFT then relaxed. One cell's values scatter about the glass's. Springs kept the hot anions from pairing. So fast a quench leaves more disorder than a real glass has, and the composition may really crystallise or unmix. VASP then calculated the cells in r²SCAN+rVV10 at one k-point, without spin. A cell counts as relaxed if no force is over 0.15 eV/Å. A learned potential proposes how the ions follow a strain or a field, and directions in which it slides are pinned. That can leave one cell's modulus a fifth too high. The moduli are Voigt's averages, an upper bound. Neighbours are counted within 1.32 times the cation's usual distance to its three nearest anions, and their means are over the cations. The mean bond length averages each kind of bond's median. The formation energy is from the elements' crystals and molecules, whose runs had their own cutoff and k-meshes, with no correction. The electrons' responses are plain r²SCAN's. The spectrum is of independent electrons on a finer mesh, with the empty bands raised by HSE06's shift. Tauc's line is fitted where α is 30,000 to 200,000 per cm, and no gap is given where it ends well below the cells' lowest transitions. The index is at 633 nm, from ε∞ in a finite field, with that spectrum's dispersion.", "check_against_measurements": {"summary": "Against measurements on dense films and bulk glasses of oxides and oxynitrides, this method's mean error, and its root-mean-square error in a change, were: density 1% low and 5% (45 cases); Young's modulus 18% low and 21% (29 cases); index 1% high and 3% (34 cases); dielectric constant κ 3% low and 37% (76 cases); Tauc gap 13% low and 23% (31 cases, and 1 with no value). Over amorphous materials of all sorts, they were 1% high and 2% for 50 bond lengths, and 1% high and 13% for 53 coordination numbers. No formation energy or thermal conductivity was compared.", "properties": {"density": {"bar": "met", "least_change_taken_as_resolved": "12%"}, "Young's modulus": {"bar": "missed, with an error in a change of 21% (23% among films), against a bar of 11% and 64% for predicting no change", "least_change_taken_as_resolved": "26%"}, "refractive index": {"bar": "missed, with an error in a change of 4.1% among films, against a bar of 3.5% and 19% for predicting no change", "least_change_taken_as_resolved": "7%"}, "dielectric constant κ": {"bar": "missed, with an error in a change of 37% (45% among films), against a bar of 15% and 90% for predicting no change", "least_change_taken_as_resolved": "57%"}, "Tauc gap": {"bar": "missed, with an error in a change of 23%, against a bar of 9% and 39% for predicting no change", "least_change_taken_as_resolved": "26%"}, "mean bond length": {"bar": "missed, with an error in a change of 2.7% among films, against a bar of 2% and 22% for predicting no change", "least_change_taken_as_resolved": "4%"}, "mean coordination number": {"bar": "missed, with an error in a change of 13% (15% among films), against a bar of 10% and 69% for predicting no change", "least_change_taken_as_resolved": "17%"}}}, "atoms_in_the_cell": {"Al": 9, "Hf": 22, "N": 29, "O": 32, "Y": 12}, "density_g_per_cm3": 7.542, "youngs_modulus_gpa": 138.923, "mean_coordination": 5.581, "mean_bond_length_angstrom": 2.158, "formation_energy_ev_per_atom": -2.671, "static_dielectric_constant": 21.631, "refractive_index": 2.34, "tauc_gap_ev": 3.314, "bulk_modulus_gpa": 142.068, "shear_modulus_gpa": 51.952, "electronic_dielectric_constant": 5.164, "hse06_gap_between_levels_at_gamma_ev": 3.157, "failures": [], "structure_from_the_learned_potential": {"cubic_cell_side_angstrom": 11.083, "positions_angstrom": {"Al": [[9.107, 4.558, 10.69], [5.054, 8.053, 0.198], [3.945, 5.03, 3.479], [10.864, 8.161, 6.456], [6.602, 2.566, 10.158], [5.895, 3.14, 7.131], [9.87, 7.208, 1.358], [0.734, 1.22, 0.486], [2.307, 0.969, 2.655]], "Hf": [[7.429, 8.713, 1.883], [5.994, 5.559, 9.536], [1.341, 6.187, 0.813], [6.624, 8.564, 9.007], [2.821, 5.749, 9.191], [9.223, 6.402, 3.9], [0.709, 3.489, 9.149], [10.448, 10.08, 1.96], [1.965, 9.344, 0.199], [8.713, 1.779, 1.709], [11.051, 4.825, 6.355], [2.46, 9.994, 5.376], [8.261, 3.1, 4.767], [5.04, 2.304, 3.683], [8.418, 10.519, 7.276], [3.997, 7.732, 2.713], [5.917, 8.093, 5.337], [5.408, 0.047, 6.555], [7.529, 0.203, 4.186], [0.685, 7.871, 3.427], [9.195, 2.493, 7.741], [0.398, 0.28, 8.486]], "N": [[4.491, 1.883, 7.073], [9.393, 0.627, 8.638], [2.036, 7.322, 10.224], [2.845, 5.92, 2.273], [0.727, 9.672, 9.56], [9.725, 1.949, 3.546], [1.417, 10.897, 1.479], [9.804, 3.831, 9.178], [6.522, 9.279, 0.112], [0.935, 4.079, 4.851], [8.43, 1.142, 5.884], [1.629, 4.706, 7.712], [4.028, 1.438, 2.139], [3.823, 9.003, 1.179], [6.47, 10.513, 8.192], [8.231, 10.58, 2.411], [10.898, 6.012, 2.469], [1.352, 1.597, 9.845], [1.636, 4.533, 10.701], [2.568, 8.361, 4.069], [4.967, 7.407, 9.607], [0.541, 8.256, 1.322], [0.153, 2.205, 7.136], [10.966, 6.825, 5.143], [10.067, 0.664, 0.681], [7.154, 4.276, 10.776], [9.057, 4.213, 6.27], [2.093, 0.819, 4.516], [4.297, 9.481, 6.151]], "O": [[5.564, 6.812, 1.387], [7.651, 6.926, 5.046], [2.156, 11.024, 7.358], [6.095, 4.853, 7.686], [8.178, 6.745, 1.903], [7.042, 2.109, 3.073], [7.171, 9.791, 5.54], [5.911, 8.65, 3.328], [5.586, 0.529, 4.538], [4.86, 2.026, 10.451], [3.713, 3.66, 4.555], [4.267, 4.605, 10.043], [7.686, 6.689, 9.289], [8.651, 9.103, 8.836], [1.463, 2.422, 1.715], [9.264, 8.813, 0.538], [10.037, 6.138, 10.977], [6.347, 3.222, 5.396], [1.526, 8.5, 6.603], [5.014, 4.076, 2.407], [7.239, 1.307, 0.173], [10.243, 9.842, 6.518], [9.432, 3.566, 1.087], [8.429, 4.601, 3.425], [0.197, 9.895, 3.895], [9.569, 8.264, 3.051], [3.397, 6.841, 7.564], [10.164, 7.007, 7.619], [7.048, 2.518, 8.409], [6.472, 7.706, 7.179], [3.595, 10.406, 9.988], [4.575, 6.43, 4.5]], "Y": [[3.449, 3.411, 0.721], [6.894, 5.012, 1.791], [10.782, 0.733, 5.091], [2.527, 6.561, 5.74], [10.371, 7.9, 9.619], [5.005, 0.03, 0.605], [2.956, 8.859, 8.374], [8.475, 10.698, 10.475], [8.042, 6.108, 7.167], [0.024, 3.759, 2.825], [2.328, 2.615, 5.966], [3.468, 1.2, 8.963]]}}, "structure_relaxed_by_dft": {"cubic_cell_side_angstrom": 11.066, "positions_angstrom": {"Al": [[9.087, 4.557, 10.663], [5.044, 8.035, 0.196], [3.967, 5.028, 3.46], [10.86, 8.141, 6.452], [6.569, 2.562, 10.144], [5.87, 3.142, 7.113], [9.859, 7.194, 1.339], [0.736, 1.23, 0.497], [2.306, 0.969, 2.661]], "Hf": [[7.404, 8.661, 1.86], [5.98, 5.554, 9.525], [1.342, 6.175, 0.821], [6.602, 8.557, 8.998], [2.843, 5.754, 9.184], [9.226, 6.396, 3.885], [0.713, 3.5, 9.145], [10.41, 10.063, 1.955], [1.956, 9.353, 0.21], [8.703, 1.781, 1.682], [11.013, 4.841, 6.383], [2.464, 9.986, 5.393], [8.253, 3.081, 4.754], [5.033, 2.307, 3.695], [8.409, 10.475, 7.256], [3.998, 7.74, 2.721], [5.916, 8.069, 5.324], [5.42, 0.057, 6.536], [7.513, 0.188, 4.149], [0.677, 7.886, 3.444], [9.152, 2.49, 7.745], [0.388, 0.288, 8.476]], "N": [[4.466, 1.885, 7.046], [9.369, 0.618, 8.614], [2.01, 7.313, 10.195], [2.873, 5.914, 2.254], [0.727, 9.659, 9.544], [9.719, 1.928, 3.528], [1.402, 10.884, 1.491], [9.795, 3.854, 9.145], [6.507, 9.264, 0.091], [0.921, 4.115, 4.858], [8.416, 1.128, 5.871], [1.64, 4.712, 7.699], [4.028, 1.435, 2.145], [3.816, 8.995, 1.171], [6.475, 10.498, 8.182], [8.201, 10.553, 2.37], [10.881, 6.006, 2.466], [1.367, 1.606, 9.847], [1.65, 4.525, 10.701], [2.566, 8.345, 4.083], [4.924, 7.378, 9.594], [0.532, 8.249, 1.33], [0.152, 2.215, 7.163], [10.952, 6.818, 5.134], [10.053, 0.665, 0.653], [7.143, 4.264, 10.753], [9.026, 4.205, 6.259], [2.092, 0.829, 4.524], [4.298, 9.479, 6.166]], "O": [[5.606, 6.833, 1.398], [7.64, 6.924, 5.034], [2.126, 10.997, 7.342], [6.066, 4.848, 7.665], [8.182, 6.719, 1.885], [7.035, 2.093, 3.073], [7.15, 9.788, 5.542], [5.901, 8.676, 3.319], [5.57, 0.522, 4.52], [4.843, 2.01, 10.444], [3.701, 3.679, 4.546], [4.272, 4.572, 10.034], [7.667, 6.676, 9.278], [8.637, 9.061, 8.802], [1.467, 2.422, 1.73], [9.245, 8.786, 0.529], [10.031, 6.123, 10.948], [6.336, 3.196, 5.389], [1.532, 8.468, 6.593], [5.03, 4.062, 2.407], [7.225, 1.31, 0.165], [10.256, 9.824, 6.519], [9.396, 3.572, 1.078], [8.423, 4.594, 3.428], [0.18, 9.899, 3.88], [9.533, 8.264, 3.051], [3.399, 6.817, 7.541], [10.156, 6.963, 7.591], [7.029, 2.516, 8.395], [6.441, 7.685, 7.175], [3.596, 10.372, 9.964], [4.592, 6.426, 4.484]], "Y": [[3.446, 3.405, 0.729], [6.908, 4.984, 1.791], [10.776, 0.731, 5.093], [2.533, 6.503, 5.729], [10.364, 7.872, 9.589], [5.01, 0.023, 0.609], [2.929, 8.834, 8.368], [8.454, 10.677, 10.446], [8.007, 6.094, 7.158], [0.029, 3.752, 2.842], [2.315, 2.636, 5.963], [3.462, 1.188, 8.954]]}}, "run_times": ["melt and quench on the learned potential PET-MAD-S 1.6 (with VASP's single points, to correct its pressure), 6 runs (97 to 104 atoms): 4,486 to 7,987 s each on 4 vCPUs (AMD EPYC, Intel Xeon).", "r²SCAN+rVV10 relaxation in VASP, 6 runs (97 to 104 atoms): 503 to 1,116 s each on 16 vCPUs (AMD EPYC, Intel Xeon).", "r²SCAN response to a field in VASP, 4 runs (97 to 104 atoms): 1,962 to 3,185 s each on 16 vCPUs (AMD EPYC).", "r²SCAN+rVV10 force constants in VASP, 4 runs (97 to 104 atoms): 568 to 952 s each on 16 vCPUs (AMD EPYC, Intel Xeon).", "r²SCAN+rVV10 elastic constants in VASP, 6 runs (97 to 104 atoms): 1,015 to 1,840 s each on 16 vCPUs (AMD EPYC).", "HSE06 levels in VASP, 4 runs (97 to 104 atoms): 354 to 418 s each on 16 vCPUs (AMD EPYC, Intel Xeon).", "r²SCAN optical spectrum in VASP, 4 runs (97 to 104 atoms): 708 to 1,013 s each on 16 vCPUs (AMD EPYC, Intel Xeon)."]}